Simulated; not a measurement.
{"formula": "SrAu9Zn3", "space_group": "C2/m", "property": "plasma frequency and Fermi velocity", "method": {"name": "r²SCAN", "program": "The DFT code and BoltzTraP2 26.3.1", "known_error": "In our tests on 28 metals, its plasma frequencies missed the measured ones by 13% in the median and were mostly too high, most of all in the magnets Fe and FeSn, at 1.7 and 2.6 times the measured."}, "notes": ["BoltzTraP2 interpolated the bands from 1958 irreducible k-points. The sums over the Fermi surface are at 300 K, without spin–orbit coupling. The plasma frequency is Drude's, unscreened. All electrons are taken to have one mean free path λ, which isn't calculated. Correlations that make electrons heavier are left out."], "structure": {"cell": {"a": 5.379, "b": 13.373, "c": 6.93, "beta": 108.67}, "sites": [["Sr", "2a", 0, 0, 0], ["Au", "2c", 0, 0, 0.5], ["Au", "8j", 0.0801, 0.3896, 0.2173], ["Au", "8j", 0.1359, 0.1787, 0.3335], ["Zn", "2d", 0, 0.5, 0.5], ["Zn", "4e", 0.25, 0.25, 0]], "relaxed_in": "r²SCAN", "starting_structure": "a calculated one from the Alexandria database"}, "values": {"plasma_frequency_eV": 5.54, "rms_fermi_velocity_1e5_m_per_s": 8.7, "resistivity_times_mean_free_path_1e-16_ohm_m2": 14.7, "lowest_plasma_frequency_eV": 5.22, "highest_plasma_frequency_eV": 5.71, "resistivity_times_mean_free_path_along_best_axis_1e-16_ohm_m2": 13.5, "resistivity_times_mean_free_path_along_worst_axis_1e-16_ohm_m2": 16.1}, "ground_state": {"method": "r²SCAN", "program": "dft", "energy_above_hull_meV_per_atom": 0, "magnetic_order": "none"}, "notes_on_the_results": {"notes": ["The plasma frequency is 5.71 eV along [10−1], 5.67 along b and 5.22 at 15° from [101], with a root mean square of 5.54. On their own k-mesh, these sums have 0.28 states per eV and atom at the Fermi level.", "The resistivity times λ is 13.5 × 10⁻¹⁶ Ω m² at 12° from [10−1], 14.6 along b and 16.1 at 3° from [101], with a harmonic mean of 14.7."]}, "run_times": {"this_property": ["r²SCAN single point with band energies, 9 runs (13 atoms, 240 k-points): from 18 s (bands at 114 k-points) to 44 s (bands at 320 k-points) on 16 vCPUs (AMD EPYC), summing to 5.2 min.", "BoltzTraP2, band interpolation and Boltzmann transport, 4 runs (13 atoms, 6 bands): from 9 s (114 irreducible k-points) to 24 s (1,958 irreducible k-points) on 4 vCPUs (AMD EPYC), summing to 59 s.", "Together these used 87 vCPU-minutes."]}}